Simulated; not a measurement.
{"material": "amorphous SiO₂/largely crystalline HfO₂ with an oxide layer of Po", "family": "dipole layers between amorphous silica and largely crystalline hafnia", "design": {"dopant": "Po", "codopant": null, "share": 50}, "added_cations_1e14_per_cm2": {"Po": 7.26}, "method": "Learned potentials made this structure. NEP89 quenched the two films, and PET-MAD relaxed them, and then, with every mass set to 25 u, melted the middle of the stack at 5000 K, held it at 3200 K for 4.5 ps, cooled it to 1400 K in 9 ps and then to 100 K, and relaxed it. r²SCAN at 500 eV (PAW, Γ point, dipole correction) then relaxed it for up to 12 steps, towards 0.12 eV/Å. Atoms tagged 0 stayed where the potentials put them, and those tagged 2 moved as one body. The undoped stacks' and crystalline oxides' values were calculated beforehand in the DFT code, with the same PAW files. A threshold shift is the vacuum step of a blank, which is the same stack with a layer of HfO₂, less this stack's.", "check_against_measurements": "This method missed its check: for six elements, differences between mean shifts were 0.32 V off, where 0.25 was allowed and predicting no change gives 0.44. That supports a large change's direction, and not its size. The other quantities are unchecked. No measured shift was compared for Po.", "limits": "There is no silicon channel, gate metal or fixed charge, and the layer was put at the interface by hand. The potentials have no explicit long-range electrostatics. PET-MAD's energies favour large dipoles more than r²SCAN's do, so it probably exaggerates differences between layers. The slab's free faces can set its gap. The melt's height is fixed by an assumed volume for each oxide, which the added thickness mostly repeats.", "note": "This is one small glass. Its step scatters from glass to glass by 0.6 to 1.2 V, depending on the layer, so only the mean of many is a prediction. A state's shares are as the DFT code divides it among the atoms, and another division would give other shares.", "zero_of_the_shifts": "The blank only adds HfO₂ to HfO₂, which should shift nothing, yet its vacuum step lies 0.26 ± 0.05 V from that of the stack with no layer, for an unknown cause. So the zero of these shifts is unsure by about that much, and those from the blank were mostly more negative than the measured ones.", "threshold_shift_of_all_cells_V": {"mean": -0.785, "standard_error": 0.059, "cells": 126, "mean_from_the_stack_with_no_layer": -0.517}, "r2SCAN": {"vacuum_step_hafnia_less_silica_eV": -1.194, "slab_gap_eV": 3.376, "highest_filled_state_shares": {"Si": 0.0, "O": 0.94, "Hf": 0.05, "Po": 0.01}, "lowest_empty_state_shares": {"Si": 0.01, "O": 0.5, "Hf": 0.06, "Po": 0.43}, "threshold_shift_V": -0.781, "largest_force_left_eV_per_angstrom": 0.133, "dopants": {"Po": {"effective_coordination_number": 4.56, "oxygen_bond_angstrom": 2.161, "share_of_its_oxygens_on_Si": 0.41, "share_of_its_oxygens_on_Hf": 0.62}}, "Si_O_Si_bridges": 40, "oxygens_on_one_Si": 17, "O_O_bonds": 0}, "structure_from_the_learned_potentials": {"cell_angstrom": [10.5, 10.5, 30.0], "elements": "Si Si O O O Si O Si Si O O Si O O Si O O O O O O Si O O Si Si Si Si O O O Si O O O O Si O Si O O O O O Si O O O Si O O Si O Si O O Si O O O Si O Si O O O O O Si O Si O O O O Hf O Hf O Hf O O Hf O Hf Hf O O Hf O O O Hf O Hf O Hf O O O Hf O Hf O Hf Hf O Hf O O O O O O O O O O O O Hf O O O O Hf Hf O O Hf O O O Hf Hf Hf O Hf O O Hf O O O O O Po O Po O Po O O Po O O O O O O Po O Po Po O O Po O", "tags": "011011000100011110110110101111011001110111111100100100111010000011000100212111112222122221121212211111221112212111212121221212121222212221112211111111111111111111111111", "positions_angstrom": [[5.265, 9.789, 6.439], [7.558, 5.776, 9.528], [6.245, 8.924, 16.88], [4.364, 3.748, 6.844], [8.817, 5.442, 10.585], [10.245, 6.44, 13.646], [2.082, 4.79, 7.495], [4.171, 7.804, 8.453], [0.012, 1.104, 7.166], [2.663, 3.973, 12.241], [4.382, 6.175, 8.172], [0.307, 8.926, 6.175], [2.952, 1.602, 7.649], [9.234, 1.427, 13.422], [9.92, 8.566, 11.41], [2.374, 9.403, 16.203], [6.103, 3.44, 11.341], [5.263, 8.869, 7.817], [7.462, 7.26, 18.718], [6.601, 5.023, 18.729], [6.665, 4.502, 8.965], [1.884, 10.312, 11.569], [1.763, 2.917, 9.385], [0.81, 10.486, 6.278], [8.293, 0.106, 13.283], [8.231, 9.89, 6.412], [7.445, 5.967, 17.575], [5.124, 7.287, 11.144], [4.1, 4.238, 15.796], [0.864, 2.935, 14.038], [0.596, 0.721, 8.664], [5.078, 2.985, 15.567], [1.126, 5.532, 13.62], [3.448, 6.298, 5.803], [4.139, 8.991, 5.513], [1.137, 0.91, 12.49], [0.328, 1.41, 13.812], [6.384, 3.283, 14.619], [2.056, 1.378, 8.982], [1.548, 5.586, 10.527], [9.21, 8.241, 10.01], [5.018, 9.557, 14.559], [6.455, 6.651, 10.408], [3.989, 6.228, 11.677], [10.444, 4.972, 10.501], [2.613, 0.551, 10.274], [1.498, 8.148, 5.384], [10.365, 4.466, 8.971], [1.203, 4.052, 12.935], [6.758, 9.815, 5.753], [2.825, 8.132, 7.594], [5.542, 3.642, 9.843], [8.307, 6.558, 8.264], [2.994, 7.885, 5.986], [4.234, 8.084, 10.014], [2.936, 9.513, 12.502], [3.051, 5.038, 11.056], [8.932, 0.849, 6.803], [10.179, 7.168, 12.202], [9.318, 9.075, 5.485], [3.603, 5.219, 7.064], [0.397, 2.699, 7.056], [4.455, 2.186, 7.451], [5.073, 0.924, 6.614], [4.03, 4.302, 9.974], [0.019, 3.984, 11.791], [5.297, 2.321, 8.85], [10.45, 8.149, 7.593], [1.056, 3.74, 8.164], [5.591, 8.433, 12.208], [9.045, 8.014, 8.422], [8.076, 9.159, 7.844], [2.16, 5.656, 24.557], [4.237, 9.961, 18.79], [9.156, 5.655, 24.553], [9.168, 8.691, 19.165], [10.468, 7.165, 18.339], [4.014, 5.988, 20.367], [2.165, 1.85, 20.819], [7.461, 0.825, 20.551], [9.149, 2.846, 24.613], [2.155, 0.405, 24.563], [0.407, 1.697, 24.191], [0.411, 0.443, 22.607], [0.55, 0.574, 20.539], [9.163, 9.534, 23.093], [9.161, 0.406, 24.564], [0.406, 3.17, 22.804], [3.908, 6.945, 24.189], [5.661, 9.755, 20.928], [9.286, 1.793, 20.618], [5.658, 8.095, 24.616], [7.394, 5.932, 20.507], [5.654, 0.405, 24.549], [4.062, 5.828, 16.975], [7.416, 0.438, 22.607], [2.159, 4.283, 23.086], [8.917, 4.457, 20.649], [3.909, 2.088, 19.074], [2.216, 6.52, 16.379], [2.235, 3.166, 19.306], [9.045, 7.202, 20.621], [9.153, 4.28, 23.087], [7.394, 5.692, 22.607], [0.396, 0.541, 17.157], [3.898, 0.566, 20.502], [2.244, 4.498, 20.886], [5.651, 4.285, 23.09], [2.16, 2.847, 24.614], [2.317, 7.083, 20.358], [2.158, 8.097, 24.615], [0.473, 0.542, 15.133], [2.205, 9.869, 21.009], [5.59, 4.502, 20.918], [7.412, 8.416, 22.804], [9.274, 1.74, 17.218], [5.653, 5.653, 24.568], [9.174, 9.798, 20.926], [3.896, 0.436, 22.602], [5.698, 7.14, 20.703], [5.659, 9.527, 23.086], [5.651, 2.845, 24.614], [6.222, 5.97, 13.394], [3.909, 8.412, 22.796], [7.428, 2.338, 19.044], [3.903, 1.696, 24.183], [9.312, 3.104, 19.0], [3.905, 3.16, 22.788], [4.412, 7.108, 18.556], [7.407, 6.945, 24.191], [0.411, 8.416, 22.794], [0.412, 5.693, 22.602], [7.401, 3.165, 22.794], [5.609, 3.192, 19.181], [0.411, 6.949, 24.185], [2.16, 9.533, 23.088], [3.912, 5.689, 22.605], [5.686, 8.582, 19.156], [9.231, 9.561, 17.114], [8.429, 6.839, 16.46], [7.404, 1.699, 24.185], [9.163, 8.095, 24.616], [8.717, 4.809, 17.704], [0.656, 4.471, 18.635], [5.677, 1.785, 20.733], [2.294, 1.371, 17.157], [10.28, 5.944, 16.698], [0.134, 7.498, 14.86], [4.953, 10.378, 12.736], [6.154, 6.061, 16.521], [3.929, 0.34, 16.624], [3.778, 4.618, 18.729], [6.943, 0.533, 12.544], [2.401, 7.895, 14.845], [7.936, 9.949, 14.739], [4.365, 7.206, 15.376], [9.062, 9.483, 12.403], [7.424, 9.97, 18.976], [0.579, 1.966, 18.868], [0.818, 9.246, 11.014], [7.239, 4.333, 13.06], [0.363, 9.872, 18.907], [7.626, 0.202, 16.717], [6.344, 7.715, 15.049], [5.563, 2.482, 17.057], [4.295, 1.684, 14.905], [0.569, 6.04, 20.28], [9.02, 5.51, 14.048]]}, "structure_after_r2SCAN": {"cell_angstrom": [10.5, 10.5, 30.0], "elements": "Si Si O O O Si O Si Si O O Si O O Si O O O O O O Si O O Si Si Si Si O O O Si O O O O Si O Si O O O O O Si O O O Si O O Si O Si O O Si O O O Si O Si O O O O O Si O Si O O O O Hf O Hf O Hf O O Hf O Hf Hf O O Hf O O O Hf O Hf O Hf O O O Hf O Hf O Hf Hf O Hf O O O O O O O O O O O O Hf O O O O Hf Hf O O Hf O O O Hf Hf Hf O Hf O O Hf O O O O O Po O Po O Po O O Po O O O O O O Po O Po Po O O Po O", "tags": "011011000100011110110110101111011001110111111100100100111010000011000100212111112222122221121212211111221112212111212121221212121222212221112211111111111111111111111111", "positions_angstrom": [[5.265, 9.789, 6.439], [7.564, 5.769, 9.513], [6.423, 8.556, 16.685], [4.364, 3.748, 6.844], [8.816, 5.41, 10.584], [10.336, 6.365, 13.555], [2.082, 4.79, 7.495], [4.171, 7.804, 8.453], [0.012, 1.104, 7.166], [2.692, 3.854, 12.156], [4.382, 6.175, 8.172], [0.307, 8.926, 6.175], [2.952, 1.602, 7.649], [9.267, 1.374, 13.434], [10.043, 8.543, 11.341], [2.44, 9.192, 16.217], [6.115, 3.382, 11.3], [5.263, 8.869, 7.817], [7.664, 6.804, 18.454], [6.796, 4.57, 18.403], [6.665, 4.502, 8.965], [1.94, 10.303, 11.499], [1.756, 2.914, 9.388], [0.81, 10.486, 6.278], [8.347, 0.054, 13.172], [8.231, 9.89, 6.412], [7.624, 5.547, 17.255], [5.13, 7.232, 11.144], [4.28, 3.889, 15.475], [0.918, 2.823, 13.978], [0.596, 0.721, 8.664], [5.281, 2.667, 15.184], [1.198, 5.421, 13.529], [3.448, 6.298, 5.803], [4.139, 8.991, 5.513], [1.067, 0.944, 12.243], [0.384, 1.303, 13.671], [6.647, 3.062, 14.399], [2.056, 1.378, 8.982], [1.548, 5.552, 10.54], [9.248, 8.21, 9.998], [5.104, 9.387, 14.541], [6.462, 6.631, 10.382], [3.976, 6.181, 11.666], [10.451, 4.941, 10.497], [2.689, 0.532, 10.221], [1.498, 8.148, 5.384], [10.365, 4.466, 8.971], [1.24, 3.934, 12.859], [6.758, 9.815, 5.753], [2.825, 8.132, 7.594], [5.548, 3.631, 9.815], [8.307, 6.558, 8.264], [2.994, 7.885, 5.986], [4.252, 8.068, 10.023], [2.937, 9.626, 12.563], [3.057, 4.99, 11.03], [8.932, 0.849, 6.803], [10.292, 7.151, 12.144], [9.318, 9.075, 5.485], [3.603, 5.219, 7.064], [0.397, 2.699, 7.056], [4.455, 2.186, 7.451], [5.073, 0.924, 6.614], [4.043, 4.293, 9.939], [0.024, 3.896, 11.743], [5.297, 2.321, 8.85], [10.45, 8.149, 7.593], [1.056, 3.74, 8.164], [5.593, 8.291, 12.28], [9.045, 8.014, 8.422], [8.076, 9.159, 7.844], [2.398, 5.105, 24.229], [4.456, 9.528, 18.433], [9.394, 5.105, 24.225], [9.425, 8.199, 18.844], [10.694, 6.671, 18.082], [4.191, 5.492, 20.08], [2.42, 1.344, 20.4], [7.664, 0.343, 20.264], [9.387, 2.296, 24.285], [2.393, -0.145, 24.235], [0.645, 1.147, 23.863], [0.649, -0.107, 22.279], [0.772, 0.06, 20.227], [9.401, 8.984, 22.765], [9.399, -0.144, 24.236], [0.644, 2.619, 22.476], [4.146, 6.395, 23.861], [5.861, 9.256, 20.595], [9.462, 1.301, 20.3], [5.896, 7.545, 24.288], [7.608, 5.464, 20.201], [5.892, -0.146, 24.221], [4.234, 5.467, 16.674], [7.654, -0.112, 22.278], [2.397, 3.732, 22.757], [9.136, 3.963, 20.31], [4.178, 1.546, 18.658], [2.367, 6.219, 16.202], [2.438, 2.646, 18.862], [9.318, 6.675, 20.316], [9.391, 3.73, 22.759], [7.632, 5.141, 22.279], [0.63, 0.122, 16.865], [4.111, 0.071, 20.206], [2.459, 3.956, 20.524], [5.889, 3.735, 22.761], [2.398, 2.297, 24.286], [2.497, 6.55, 20.135], [2.396, 7.547, 24.287], [0.691, 0.274, 14.84], [2.443, 9.368, 20.674], [5.819, 3.996, 20.587], [7.65, 7.865, 22.476], [9.48, 1.335, 16.86], [5.891, 5.103, 24.239], [9.449, 9.277, 20.607], [4.134, -0.114, 22.274], [5.912, 6.635, 20.406], [5.897, 8.976, 22.758], [5.889, 2.295, 24.286], [6.325, 5.746, 13.216], [4.147, 7.862, 22.468], [7.604, 1.821, 18.663], [4.141, 1.146, 23.855], [9.504, 2.626, 18.675], [4.143, 2.609, 22.46], [4.573, 6.664, 18.295], [7.645, 6.394, 23.863], [0.649, 7.865, 22.466], [0.65, 5.142, 22.274], [7.639, 2.615, 22.466], [5.826, 2.744, 18.899], [0.649, 6.399, 23.857], [2.398, 8.983, 22.759], [4.15, 5.138, 22.277], [5.902, 8.098, 18.836], [9.428, 9.179, 16.828], [8.657, 6.445, 16.251], [7.642, 1.149, 23.857], [9.401, 7.545, 24.288], [8.891, 4.344, 17.38], [0.845, 3.954, 18.252], [5.884, 1.318, 20.428], [2.421, 1.268, 16.89], [10.456, 5.486, 16.462], [0.272, 7.337, 14.812], [5.003, 10.352, 12.783], [6.318, 5.74, 16.234], [4.117, 0.195, 16.581], [3.993, 4.142, 18.385], [6.997, 0.48, 12.445], [2.464, 7.738, 14.819], [7.993, 9.78, 14.563], [4.459, 6.945, 15.161], [9.2, 9.509, 12.284], [7.671, 9.481, 18.732], [0.725, 1.458, 18.6], [0.958, 9.162, 10.922], [7.41, 4.175, 12.854], [0.612, 9.39, 18.585], [7.831, -0.146, 16.57], [6.387, 7.5, 14.792], [5.688, 2.027, 16.662], [4.501, 1.407, 14.467], [0.763, 5.487, 20.02], [9.102, 5.42, 13.851]]}, "run_times": ["melt and quench of 2 cells with the learned potential PET-MAD, 64 runs (168 atoms): 2,073 to 5,626 s each on 4 vCPUs (AMD EPYC, Intel Xeon).", "r²SCAN relaxation, 128 runs (168 atoms): 518 to 2,267 s each on 16 vCPUs (AMD EPYC, Intel Xeon).", "HSE06 single point, 4 runs (168 atoms): 678 to 897 s each on 16 vCPUs (AMD EPYC)."]}